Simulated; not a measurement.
{"formula": "La2NiPt6B", "space_group": "R-3m", "property": "Bader charges", "method": {"name": "r²SCAN, with Bader's analysis of the density", "program": "our DFT code", "known_error": "In our tests on over 100 crystals, our DFT code's and VASP's mean charges of an element differed by 0.01 e in the median, and by about 0.3 e at most, in perchlorates, where our DFT code's match a calculation with all the electrons."}, "notes": ["A Bader charge is not an oxidation state: in a salt it's usually smaller, and in an alloy it also counts how the atoms share the space.", "Our own script averages the atoms' charges, and gives any maximum of the density on a bond between two like atoms of a non-metal or metalloid to those atoms.", "Electrons between the atoms, as in an electride, count as an atom's unless the density has a maximum there.", "The values leave out spin–orbit coupling.", "The remaining notes are on the crystal's structure and ground state.", "r²SCAN can give a metal moments that are too large, or that the real one lacks, and can choose the wrong order."], "caution": "The crystal's structure or ground state is in some doubt; see the notes after the results.", "structure": {"cell": {"a": 5.687, "c": 19.418}, "sites": [["La", "6c", 0, 0, 0.2879], ["Ni", "3a", 0, 0, 0], ["Pt", "18h", 0.1584, 0.8416, 0.1044], ["B", "3b", 0, 0, 0.5]], "relaxed_in": "r²SCAN", "starting_structure": "a calculated one from the Alexandria database"}, "values": {"mean_charges_e": {"La": 1.7, "Ni": 0.18, "Pt": -0.65, "B": 0.33}, "mean_basin_volumes_Å3": {"La": 20.0, "Ni": 12.4, "Pt": 20.6, "B": 5.4}}, "ground_state": {"method": "r²SCAN", "program": "our DFT code", "energy_above_hull_meV_per_atom": 50, "magnetic_order": "antiferromagnetic", "kind_of_order_is_decided_in_this_method": false}, "notes_on_the_results": {"notes": ["The remaining notes are on the crystal's structure and ground state.", "The magnetic order is undecided, since the lowest states are too close to rank with confidence.", "Against the structure on which the magnetic orders were first compared, the lowest one's relaxation strains the crystal by up to 1.3%."]}, "run_times": {"this_property": ["Our DFT code, r²SCAN single point with Bader charges (20 atoms, 512 k-points, spin-polarised): 2.2 min on 16 vCPUs (AMD EPYC)."]}}